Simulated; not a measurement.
{"formula": "BaMg5Al2", "space_group": "Immm", "property": "orbital make-up of the electronic states", "method": {"name": "r²SCAN, with Löwdin's projections of the states", "program": "our DFT code", "known_error": "In our tests on 61 crystals, our DFT code and VASP agreed within 0.05 eV on a centre and 1 point on a share nine times in ten, but another choice of orbitals often changes a share by 10 to 60% of itself, and typically moves a centre by 0.1 eV, or by 0.3 for an early metal's d and 0.7 for a metal's p."}, "notes": ["Our DFT code projects the states on free atoms' orbitals, made orthogonal by Löwdin's method, and our own script averages over energy, so counts and shares are approximate.", "A shell's centre is the mean energy of the middle 80% of its filled states, over all its element's atoms, and its marks are the means around their 10% and 90% points. Its count includes its share of the bonds, so a formally empty shell has one too.", "Energies are from the Fermi level, and states are counted down to −17 eV. A shell may have gaps between its marks, so its centre is a mean and needn't be a level. Weight in a distant band can pull a mark far out, and the centre too.", "Densities of states are of both spins, and are converged to about 5%, except beside narrow peaks and in dips. Those at the Fermi level are averaged over about 0.1 eV, so beside a steep edge they take in its tail.", "The rest of the states lies in shells that aren't named, such as most elements' outer s, or in no orbital, as between the atoms. Most metals' empty p shells aren't projected on, so their neighbours' counts and shares take in part of that weight.", "The empty d shell of Ba is projected on for the shares, and not for the counts.", "The d shell of Ba is wide enough to take in part of the neighbours' states, so its weight at the Fermi level can be too high.", "These states are calculated without spin–orbit coupling, which would split Ba 5p."], "values": {"filled_shells": {"Ba 5p": {"electrons_per_atom": 6.0, "centre_eV": -13.82, "lower_mark_eV": -13.9, "upper_mark_eV": -13.7}, "Al 3p": {"electrons_per_atom": 3.7, "centre_eV": -1.77, "lower_mark_eV": -4.0, "upper_mark_eV": -0.4}}, "states_at_the_fermi_level_per_eV_per_atom": 0.39, "mean_states_per_eV_per_atom_in_ranges_from_the_fermi_level": {"−1.5 to 0 eV": 0.53, "−0.3 to 0 eV": 0.44, "0 to 0.3 eV": 0.34, "0 to 1.5 eV": 0.35}, "shares_at_the_fermi_level_percent": {"Al 3p": 41, "Ba 5d": 22, "the rest": 37}, "states_at_the_fermi_level_per_eV_per_atom_of_its_element": {"Ba 5d": 0.67, "Al 3p": 0.64}}, "structure": {"cell": {"a": 4.575, "b": 8.332, "c": 11.02}, "sites": [["Ba", "2a", 0, 0, 0], ["Mg", "2d", 0.5, 0, 0.5], ["Mg", "8l", 0, 0.1812, 0.3444], ["Al", "4j", 0.5, 0, 0.2479]], "relaxed_in": "r²SCAN", "starting_structure": "a calculated one from the Alexandria database"}, "ground_state": {"method": "r²SCAN", "program": "our DFT code", "energy_above_hull_meV_per_atom": 23, "magnetic_order": "none"}, "notes_on_the_results": {"notes": ["Within 1.5 eV of the Fermi level the density of states, per eV and atom and averaged over about 0.1 eV, is highest (0.67) at −1.05 eV. It stays above half of that from −2.43 to +0.18 eV, which reaches beyond those 1.5 eV. Within 1.5 eV of the Fermi level it is lowest (0.27) at +0.75 eV."]}, "run_times": {"this_property": ["Our DFT code, r²SCAN single point with density of states, 2 runs (8 atoms, 9×9×9 k-mesh, 16×16×16 k-mesh for the density of states): 33 to 40 s each on 16 vCPUs (AMD EPYC).", "Of these, the runs added for the analysis of the shells (methods run: r²SCAN) used 8.8 vCPU-minutes.", "Of these, the runs added for the analysis of the Fermi level (methods run: r²SCAN) used 11 vCPU-minutes.", "A calculation may also rest on runs that weren't added for it."]}}